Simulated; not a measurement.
{"formula": "CsBa2Cr2F11", "space_group": "I4/mmm", "property": "infrared spectrum", "method": {"name": "r²SCAN+U (U = 1 eV on Cr), from the harmonic vibrations at Γ and the Born charges, with those charges from Berry phases, and with the electronic permittivity in HSE06", "program": "dft", "known_error": "In our tests of r²SCAN on 200 measured infrared and Raman lines of 41 crystals, half of the frequencies were within 1.6% and nine in ten within 7%, soft ones worst, but no intensity was compared with a measurement; none of those tests was on a magnet."}, "notes": ["In our tests HSE06's electronic permittivity was 5% below the measured one in MnO, and 7 to 25% below PBEsol+U's in four oxides.", "By symmetry, the optical modes are 4A1g + 2B1g + 2B2g + 6Eg, seen in Raman spectra alone; 6A2u + 7Eu, seen in infrared spectra alone; and A1u + A2g + 2B1u + B2u, seen in neither.", "Only a few kinds of bond are examined in naming a mode's motion, so it may also stretch others.", "The lines are at their harmonic, transverse frequencies. Stability away from Γ wasn't calculated. Intensities are areas, averaged over directions and for a mole of the formula as it's written. A relative one has the largest as 100, and is null where symmetry forbids the line. Brackets give the direction of the field that is absorbed. Only the main shares of the kinetic energy are given.", "The remaining notes are on the crystal's structure and ground state.", "In our tests on five chlorides and bromides, the gap in r²SCAN with a U was up to 1.5 eV too narrow. We have tested no fluoride, whose gap may be several eV too narrow.", "r²SCAN+U can choose the wrong magnetic order, or give one to a crystal that really has none."], "structure": {"cell": {"a": 6.022, "c": 15.205}, "sites": [["Cs", "2a", 0, 0, 0], ["Ba", "4d", 0, 0.5, 0.25], ["Cr", "4e", 0, 0, 0.3736], ["F", "2b", 0, 0, 0.5], ["F", "4e", 0, 0, 0.2486], ["F", "16m", 0.2238, 0.2238, 0.3654]], "relaxed_in": "r²SCAN+U (U = 1 eV on Cr)", "starting_structure": "a measured one from the Crystallography Open Database"}, "values": {"infrared_active_lines": 13, "strongest_line_cm-1": 529, "its_intensity_km_per_mol": 1656, "total_intensity_km_per_mol": 3757, "highest_polar_longitudinal_frequency_cm-1": 648, "lines": [{"frequency_cm-1": 53, "symmetry": "Eu (⊥ c)", "relative_intensity": 0, "raman_active": false, "kinetic_energy": "Cs 77%"}, {"frequency_cm-1": 68, "symmetry": "A2u (∥ c)", "relative_intensity": 2, "raman_active": false, "kinetic_energy": "Cs 80%"}, {"frequency_cm-1": 74, "symmetry": "Eg", "relative_intensity": null, "raman_active": true, "kinetic_energy": "F 54%, Ba 45%"}, {"frequency_cm-1": 87, "symmetry": "B1g", "relative_intensity": null, "raman_active": true, "kinetic_energy": "Ba 100%"}, {"frequency_cm-1": 101, "symmetry": "Eu (⊥ c)", "relative_intensity": 20, "raman_active": false, "kinetic_energy": "F 72%, Ba 16%"}, {"frequency_cm-1": 105, "symmetry": "Eg", "relative_intensity": null, "raman_active": true, "kinetic_energy": "F 42%, Ba 34%, Cr 24%", "motion": "turns Cr₂F₁₁ groups"}, {"frequency_cm-1": 108, "symmetry": "Eu (⊥ c)", "relative_intensity": 11, "raman_active": false, "kinetic_energy": "F 63%, Ba 29%"}, {"frequency_cm-1": 110, "symmetry": "A2g", "relative_intensity": null, "raman_active": false, "kinetic_energy": "F 100%", "motion": "turns Cr₂F₁₁ groups"}, {"frequency_cm-1": 125, "symmetry": "A1u", "relative_intensity": null, "raman_active": false, "kinetic_energy": "F 100%", "motion": "bends Cr₂F₁₁ groups"}, {"frequency_cm-1": 156, "symmetry": "A2u (∥ c)", "relative_intensity": 8, "raman_active": false, "kinetic_energy": "Ba 57%, F 23%, Cr 19%"}, {"frequency_cm-1": 162, "symmetry": "Eg", "relative_intensity": null, "raman_active": true, "kinetic_energy": "F 70%, Ba 20%", "motion": "bends Cr₂F₁₁ groups"}, {"frequency_cm-1": 204, "symmetry": "Eu (⊥ c)", "relative_intensity": 4, "raman_active": false, "kinetic_energy": "F 97%", "motion": "bends Cr₂F₁₁ groups"}, {"frequency_cm-1": 209, "symmetry": "A1g", "relative_intensity": null, "raman_active": true, "kinetic_energy": "F 70%, Cr 30%", "motion": "bends Cr₂F₁₁ groups"}, {"frequency_cm-1": 213, "symmetry": "B1u", "relative_intensity": null, "raman_active": false, "kinetic_energy": "F 100%", "motion": "bends Cr₂F₁₁ groups"}, {"frequency_cm-1": 227, "symmetry": "B2g", "relative_intensity": null, "raman_active": true, "kinetic_energy": "F 100%", "motion": "bends Cr₂F₁₁ groups"}, {"frequency_cm-1": 251, "symmetry": "Eu (⊥ c)", "relative_intensity": 0, "raman_active": false, "kinetic_energy": "F 99%", "motion": "bends Cr₂F₁₁ groups"}, {"frequency_cm-1": 255, "symmetry": "Eg", "relative_intensity": null, "raman_active": true, "kinetic_energy": "F 95%", "motion": "bends Cr₂F₁₁ groups"}, {"frequency_cm-1": 266, "symmetry": "B1g", "relative_intensity": null, "raman_active": true, "kinetic_energy": "F 100%", "motion": "bends Cr₂F₁₁ groups"}, {"frequency_cm-1": 295, "symmetry": "A2u (∥ c)", "relative_intensity": 14, "raman_active": false, "kinetic_energy": "F 74%, Cr 25%", "motion": "bends Cr₂F₁₁ groups"}, {"frequency_cm-1": 298, "symmetry": "Eg", "relative_intensity": null, "raman_active": true, "kinetic_energy": "F 86%", "motion": "bends Cr₂F₁₁ groups"}, {"frequency_cm-1": 299, "symmetry": "B2u", "relative_intensity": null, "raman_active": false, "kinetic_energy": "F 100%", "motion": "bends Cr₂F₁₁ groups"}, {"frequency_cm-1": 301, "symmetry": "Eu (⊥ c)", "relative_intensity": 13, "raman_active": false, "kinetic_energy": "F 79%, Cr 21%", "motion": "bends Cr₂F₁₁ groups"}, {"frequency_cm-1": 354, "symmetry": "A1g", "relative_intensity": null, "raman_active": true, "kinetic_energy": "F 76%, Cr 24%", "motion": "stretches Cr–F"}, {"frequency_cm-1": 437, "symmetry": "B1u", "relative_intensity": null, "raman_active": false, "kinetic_energy": "F 100%", "motion": "stretches Cr–F antisymmetrically"}, {"frequency_cm-1": 438, "symmetry": "B2g", "relative_intensity": null, "raman_active": true, "kinetic_energy": "F 100%", "motion": "stretches Cr–F antisymmetrically"}, {"frequency_cm-1": 479, "symmetry": "A1g", "relative_intensity": null, "raman_active": true, "kinetic_energy": "F 81%, Cr 19%", "motion": "stretches Cr–F"}, {"frequency_cm-1": 484, "symmetry": "A2u (∥ c)", "relative_intensity": 0, "raman_active": false, "kinetic_energy": "F 99%", "motion": "stretches Cr–F"}, {"frequency_cm-1": 522, "symmetry": "A2u (∥ c)", "relative_intensity": 31, "raman_active": false, "kinetic_energy": "F 74%, Cr 26%", "motion": "stretches Cr–F"}, {"frequency_cm-1": 529, "symmetry": "Eu (⊥ c)", "relative_intensity": 100, "raman_active": false, "kinetic_energy": "F 53%, Cr 47%", "motion": "stretches Cr–F antisymmetrically"}, {"frequency_cm-1": 530, "symmetry": "Eg", "relative_intensity": null, "raman_active": true, "kinetic_energy": "F 52%, Cr 47%", "motion": "stretches Cr–F antisymmetrically"}, {"frequency_cm-1": 570, "symmetry": "A1g", "relative_intensity": null, "raman_active": true, "kinetic_energy": "F 73%, Cr 27%", "motion": "stretches Cr–F"}, {"frequency_cm-1": 606, "symmetry": "A2u (∥ c)", "relative_intensity": 24, "raman_active": false, "kinetic_energy": "F 90%", "motion": "stretches Cr–F antisymmetrically"}]}, "ground_state": {"method": "r²SCAN+U", "program": "dft", "energy_above_hull_meV_per_atom": 0, "magnetic_order": "antiferromagnetic"}, "notes_on_the_results": {"notes": ["The Born charges, as means over directions and each element's atoms, are 1.38 for Cs, 2.57 for Ba, 2.94 for Cr and −1.13 for F. A line's dipole needn't follow from the mean Born charges, since their principal values run from −2.68 to −0.46 for F."]}, "run_times": {"this_property": ["r²SCAN+U finite-difference Γ-point phonons with their ground state (16 atoms, 32 k-points, spin-polarised): 2.0 min on 16 vCPUs (AMD EPYC).", "r²SCAN+U single point with Berry-phase polarisation, 8 runs (16 atoms, 4×4×4 k-mesh, spin-polarised): 21 to 38 s each on 4 vCPUs (AMD EPYC), summing to 3.7 min.", "r²SCAN+U single point with Berry-phase polarisation, 9 runs (16 atoms, 4×4×4 k-mesh, spin-polarised): 10 to 18 s each on 16 vCPUs (AMD EPYC), summing to 2.1 min.", "HSE06 single point (16 atoms, 9 k-points, spin-polarised): 17 s on 16 vCPUs (AMD EPYC).", "HSE06 DFPT permittivity and Born charges with their ground state (16 atoms, 9 k-points, further k-points of its own for the field's response, spin-polarised): 2.3 min on 16 vCPUs (AMD EPYC).", "Together these used 2.0 vCPU-hours."]}}